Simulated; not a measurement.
{"title": "Cl* + H* → HCl(g), with both atoms from the first of two neighbouring top atoms that aren't dimerised (GeH–Cl and GeH–H) on otherwise H-covered Ge(001)-2×1, strained by −3.0% in its plane", "sort": "recombinative desorption", "process": "epitaxy on Ge from the vapour, or its doping, pretreatment or contamination", "equation": "Cl* + H* → HCl(g)", "surface": "H-covered Ge(001)-2×1, strained by −3.0% in its plane: rows of dimers, of which one in eight is opened into two units like those of the dihydride. Each dangling bond bears H, except at the reacting site. The site is two neighbouring top atoms that aren't dimerised (Ge and Ge), of which the first bears Cl and the second H. Each also has an outer H. In this step both atoms leave the first. A later move of H from the second, which would give a monohydride dimer, wasn't sought. In the equation, * marks a group on the surface.", "series": [{"series": "recombinative desorption, as the site changes (reaction: Cl* + H* → HCl(g); crystal: Ge; face: (001)-2×1; cover of the other sites: H; strain: strained by −3.0% in its plane)", "what_changes": "the site", "here": "with both atoms from the first of two neighbouring top atoms that aren't dimerised (GeH–Cl and GeH–H)"}, {"series": "recombinative desorption, as the strain changes (reaction: Cl* + H* → HCl(g); crystal: Ge; face: (001)-2×1; cover of the other sites: H; with both atoms from the first of two neighbouring top atoms that aren't dimerised (GeH–Cl and GeH–H))", "what_changes": "the strain", "here": "strained by −3.0% in its plane"}, {"series": "recombinative desorption, as the crystal changes (reaction: Cl* + H* → HCl(g); face: (001)-2×1; cover of the other sites: H; site: two neighbouring top atoms that aren't dimerised, of which only the first reacts; strain: strained by −3.0% in its plane)", "what_changes": "the crystal", "here": "Ge, with both atoms from the first of two neighbouring top atoms that aren't dimerised (GeH–Cl and GeH–H)"}, {"series": "recombinative desorption, as the reaction changes (crystal: Ge; face: (001)-2×1; cover of the other sites: H; site: two neighbouring top atoms that aren't dimerised, of which only the first reacts; strain: strained by −3.0% in its plane)", "what_changes": "the reaction", "here": "Cl* + H* → HCl(g), with both atoms from the first of two neighbouring top atoms that aren't dimerised (GeH–Cl and GeH–H)"}], "method": {"slab": "The slab has 7 atomic layers, and was built, before its strain, at the bulk's r²SCAN+rVV10 lattice constants. Its lowest two layers are held, as is the underside's ending of H. The top's reconstruction and cover were chosen, and weren't tested against others. For this record DFT relaxed all but the 64 held atoms of the slab's 162 (Ge₁₁₂H₄₉Cl), in a periodic cell of 15.52 by 15.52 Å at 90° (2.41 nm²) that is 25 Å high.", "dft": "Plane-wave PAW DFT in our DFT code, with a cutoff of 510 eV (around which the plane waves fade out), the single k-point (0.25, 0.25), Gaussian smearing of 0.02 eV and a dipole correction. Each gas is one molecule in a box, at the same cutoff. Structures were converged on r²SCAN+rVV10's own forces, to 0.03 eV/Å unless a doubt says otherwise, by our optimiser, in which a learned potential only chooses the next point. Each energy is then a single point with a search for lower electronic states, magnetic ones included. The values in HSE06-D3(BJ), rev-vdW-DF2, RPBE and ωB97M-V are such single points on r²SCAN+rVV10's structures, and not those methods' own minima or saddles. RPBE has no dispersion term, so can put a state that dispersion binds, as it does a large adsorbed molecule, far too high.", "search": "Paths were searched with the potential PET-MAD (PET-MAD-S 1.6, learned from r²SCAN without spin), with D3(BJ) added. From 1 choice of reacting atoms it relaxed 97 poses with the bonds half made, tried to climb from 3 of them to saddles, and drove the bonds from 10 other starts, and found 11 paths, repeats included. One of the lowest paths was then tried in DFT. Each saddle has a negative curvature in DFT, and was followed down on both sides. A lower path, or another reaction altogether, may exist.", "clusters": "A value “on a cluster” is the slab's in ωB97M-V, plus the named method's less ωB97M-V's on H11ClGe4, which is cut from each structure around the reacting atoms, with H on its 8 cut bonds. A gas is its own cluster. Those runs are our DFT code's, all-electron and scalar-relativistic, with the functionals in x2c-TZVPPall with added diffuse functions, and with no counterpoise correction. CCSD(T) is on restricted Hartree–Fock orbitals, with a frozen core and frozen natural orbitals, in x2c-TZVPPall, and MP2 adds the step to x2c-QZVPPall with diffuse functions, without extrapolating. Whatever the cluster leaves out, such as most of a molecule's binding by dispersion, stays the hybrid's. As a test of the cut, the change from r²SCAN+rVV10 to ωB97M-V in the barrier differs by 0.07 eV between cluster and slab, or 4% of that value.", "zero_point_terms": "They are harmonic, from the vibrations of 6 atoms at and around the reacting bonds, with all the others held. Each is for r²SCAN+rVV10's own states, and needn't suit a method whose value is between others.", "warnings": "The optimiser's points go through the program's interface for dynamics, which can warn of a trajectory's energy whenever the search jumps to an unrelated structure. A real change of electronic state at a given structure shows against its single point, and is then listed as a doubt."}, "known_errors": ["This sort of step missed our check against measurements. Against 6 measured barriers to the desorption of H₂ from Si, Ge and diamond, and of HCl and HBr from Ge, with zero-point terms added and the lowest of our mechanisms for each, r²SCAN+rVV10 was off by 0.33 eV on average (15% of their mean size), and too high in 4. On the same structures the error was 0.34 eV (15%) in HSE06-D3(BJ), 0.43 eV (19%) in rev-vdW-DF2, 0.49 eV (21%) in RPBE. Of 8 differences over 0.3 eV between those cases, r²SCAN+rVV10 had the right sign in 8, and was off by 0.63 eV (39%) on average. Most of the references rest on desorption peaks with an assumed prefactor, and are uncertain by about 15%. The largest misses, on diamond, are each for one mechanism. ", "In 94 random steps of this kind, a second search with two to four times the tries found a path more than 0.1 eV lower, or one with no barrier, in 6, where barriers averaged 1.0 eV. Six slower ones hadn't ended, and neither search can find a mechanism that wasn't among its routes.", "On our structures, mostly of non-metals, VASP's single points repeated 133 of r²SCAN+rVV10's barriers to 0.008 eV on average (1% of their mean size), and 159 reaction energies to 0.012 eV (1%). A finer k-mesh moved such values by under 0.01 eV on average (under 1%), and by 0.17 eV at most.", "Energies are electronic ones, extrapolated to no smearing, with no zero-point, thermal or entropy terms and no spin–orbit coupling. They hold for this slab and coverage, and the slab's size wasn't varied for this case."], "reacting_bonds": {"site_and_mechanism": "both atoms leave one Ge atom", "bonds_to_form": ["H145–Cl162"], "bonds_to_break": ["Ge11–H145"], "bonds_free_to_break_or_stay": ["Ge11–Cl162"]}, "outcome": "One saddle was found on the path.", "values": [{"quantity": "barrier", "definition": "The energy of the saddle less that of the surface before the step.", "eV": {"r²SCAN+rVV10": 1.85, "CCSD(T) on a cluster": 2.12, "HSE06-D3(BJ)": 1.95, "rev-vdW-DF2": 1.59, "RPBE": 1.55, "ωB97M-V": 2.16}, "agreement": "The slab's 4 methods with dispersion span 0.57 eV, or 31% of r²SCAN+rVV10's value.", "zero_point_term_to_add_eV": {"r²SCAN+rVV10": -0.1}}, {"quantity": "reverse barrier", "definition": "The energy of the saddle less that of the path's end.", "eV": {"r²SCAN+rVV10": 0.67, "CCSD(T) on a cluster": 0.77, "HSE06-D3(BJ)": 0.78, "rev-vdW-DF2": 0.69, "RPBE": 0.77, "ωB97M-V": 0.81}, "agreement": "The slab's 4 methods with dispersion span 0.14 eV, or 21% of r²SCAN+rVV10's value.", "zero_point_term_to_add_eV": {"r²SCAN+rVV10": -0.04}}, {"quantity": "reaction energy", "definition": "The energy of the products apart less that of the surface before the step. It's negative where the step releases energy. The surface after was relaxed from this path's end, and may not be in its lowest form.", "eV": {"r²SCAN+rVV10": 1.42, "CCSD(T) on a cluster": 1.55, "HSE06-D3(BJ)": 1.44, "rev-vdW-DF2": 1.1, "RPBE": 0.74, "ωB97M-V": 1.55}, "agreement": "The slab's 4 methods with dispersion agree on the sign, and span 0.45 eV, or 32% of r²SCAN+rVV10's value. RPBE, without dispersion, has the same sign as r²SCAN+rVV10.", "zero_point_term_to_add_eV": {"r²SCAN+rVV10": -0.1}}, {"quantity": "reaction energy before anything leaves", "definition": "The energy of the path's end less that of the surface before the step.", "eV": {"r²SCAN+rVV10": 1.18, "CCSD(T) on a cluster": 1.35, "HSE06-D3(BJ)": 1.17, "rev-vdW-DF2": 0.91, "RPBE": 0.77, "ωB97M-V": 1.35}, "agreement": "The slab's 4 methods with dispersion agree on the sign, and span 0.44 eV, or 37% of r²SCAN+rVV10's value. RPBE, without dispersion, has the same sign as r²SCAN+rVV10.", "zero_point_term_to_add_eV": {"r²SCAN+rVV10": -0.07}}, {"quantity": "desorption energy of what leaves", "definition": "The energy of the products apart less that of the path's end. It includes the surface's relaxation afterwards, and no barrier to it was searched for.", "eV": {"r²SCAN+rVV10": 0.24, "CCSD(T) on a cluster": 0.19, "HSE06-D3(BJ)": 0.27, "rev-vdW-DF2": 0.19, "RPBE": -0.03, "ωB97M-V": 0.2}, "agreement": "The slab's 4 methods with dispersion agree on the sign, and span 0.08 eV, or 33% of r²SCAN+rVV10's value.", "zero_point_term_to_add_eV": {"r²SCAN+rVV10": -0.03}}], "rate_constants": {"about": "log₁₀ of rates in s⁻¹ over one saddle at one site, by harmonic transition-state theory. Each takes its method's energies, and r²SCAN+rVV10's quantum vibrations of the atoms that the zero-point terms cover, with those under 50 cm⁻¹ raised to that. The spread is that of the methods with dispersion. It isn't the whole error, since tunnelling, other paths, anharmonic motion and the other atoms' entropy are left out. None is given where a barrier is too low for the theory, or from a molecule that the method binds by under 3kT. They haven't been checked against measurements, and aren't rates of growth or etching.", "tables": [{"of": "From the surface before the step over the saddle.", "rates": [{"celsius": 300, "log10_per_second": {"r²SCAN+rVV10": -1.9, "CCSD(T) on a cluster": -4.3, "HSE06-D3(BJ)": -2.8, "rev-vdW-DF2": 0.3, "RPBE": 0.7, "ωB97M-V": -4.6}, "spread_in_decades": 4.9}, {"celsius": 400, "log10_per_second": {"r²SCAN+rVV10": 0.4, "CCSD(T) on a cluster": -1.6, "HSE06-D3(BJ)": -0.3, "rev-vdW-DF2": 2.4, "RPBE": 2.7, "ωB97M-V": -1.9}, "spread_in_decades": 4.3}, {"celsius": 500, "log10_per_second": {"r²SCAN+rVV10": 2.2, "CCSD(T) on a cluster": 0.4, "HSE06-D3(BJ)": 1.5, "rev-vdW-DF2": 3.9, "RPBE": 4.2, "ωB97M-V": 0.2}, "spread_in_decades": 3.7}]}, {"of": "Backwards from the path's end over the saddle. The molecule can desorb instead, so this doesn't rank gases by how readily they react.", "rates": [{"celsius": 300, "log10_per_second": {"r²SCAN+rVV10": 6.9, "CCSD(T) on a cluster": 6.1, "HSE06-D3(BJ)": 6.0, "rev-vdW-DF2": 6.8, "RPBE": null, "ωB97M-V": 5.7}, "spread_in_decades": 1.2}, {"celsius": 400, "log10_per_second": {"r²SCAN+rVV10": 7.7, "CCSD(T) on a cluster": null, "HSE06-D3(BJ)": 6.9, "rev-vdW-DF2": null, "RPBE": null, "ωB97M-V": null}}, {"celsius": 500, "log10_per_second": {"r²SCAN+rVV10": 8.3, "CCSD(T) on a cluster": null, "HSE06-D3(BJ)": 7.7, "rev-vdW-DF2": null, "RPBE": null, "ωB97M-V": null}}]}]}, "states": {"about": "All of these are r²SCAN+rVV10's, unless a key names another method. An atom's number is its place in the cell, and a bonded neighbour is any atom within about 1.3 times the sum of the covalent radii, which at a saddle can be a mere contact. Energies count from the surface before the step, with any arriving gas far away. An imaginary wavenumber is from DFT's curvature along a direction that the optimiser's model gave, so its size is a lower limit. Stiff vibrations are the harmonic ones above 1300 cm⁻¹, of the atoms around the reacting bonds alone. Bader's charges are left out where their basins were doubtful, and on a slab with covalent bonds between like atoms, where their signs can mislead. Löwdin's are on another scale, and are too positive by the electrons that their orbitals miss, as their mean shows. A slab's gap and edges are those of the whole thin slab at its k-points, surface states and underside included, so they aren't the material's own. Those points omit Γ, so they can overstate even the slab's gap, and serve only to compare states. Where a molecule has no bound empty level, its LUMO is a state of its box. The dipole is the whole cell's, and is positive where its positive end is on top.", "in_order": [{"state": "the surface before the step", "is": "a minimum", "energy_eV": 0.0, "lengths_Å": {"H145–Cl162": 2.9, "Ge11–H145": 1.54, "Ge11–Cl162": 2.19}, "stiff_vibrations_per_cm": [2068, 2131], "bonded_neighbours_Å": {"Ge11": "H145 1.54, Cl162 2.19, Ge23 2.41, Ge27 2.41", "H145": "Ge11 1.54", "Cl162": "Ge11 2.19"}, "loewdin_charges_e": {"Ge11": 0.39, "H145": -0.05, "Cl162": -0.27, "mean of all atoms": 0.03}, "gap_eV": {"r²SCAN+rVV10": 1.8, "HSE06-D3(BJ)": 2.2}, "band_edges_from_the_vacuum_eV": {"r²SCAN+rVV10": {"highest_filled": -5.09, "lowest_empty": -3.29}, "HSE06-D3(BJ)": {"highest_filled": -5.27, "lowest_empty": -3.07}}, "dipole_e_Å": 0.05}, {"state": "the path's start", "is": "a minimum", "energy_eV": 0.0, "lengths_Å": {"H145–Cl162": 2.9, "Ge11–H145": 1.54, "Ge11–Cl162": 2.18}}, {"state": "the saddle", "is": "a saddle", "energy_eV": 1.85, "lengths_Å": {"H145–Cl162": 1.59, "Ge11–H145": 1.69, "Ge11–Cl162": 2.69}, "angles_deg": {"Ge11–H145–Cl162": 110, "Ge11–Cl162–H145": 36}, "imaginary_wavenumber_per_cm": 703, "stiff_vibrations_per_cm": [1392, 2114], "bonded_neighbours_Å": {"Ge11": "H145 1.69, Ge23 2.42, Ge27 2.42, Cl162 2.69", "H145": "Cl162 1.59, Ge11 1.69", "Cl162": "H145 1.59, Ge11 2.69"}, "loewdin_charges_e": {"Ge11": 0.18, "H145": 0.15, "Cl162": -0.27, "mean of all atoms": 0.03}, "gap_eV": {"r²SCAN+rVV10": 1.42, "HSE06-D3(BJ)": 1.82}, "dipole_e_Å": 0.01}, {"state": "the path's end", "is": "a minimum", "energy_eV": 1.18, "lengths_Å": {"H145–Cl162": 1.31, "Ge11–H145": 2.41, "Ge11–Cl162": 3.65}, "stiff_vibrations_per_cm": [1575, 2485], "bonded_neighbours_Å": {"Ge11": "H161 1.81, Ge23 2.46, Ge27 2.47", "H145": "Cl162 1.31", "Cl162": "H145 1.31"}, "loewdin_charges_e": {"Ge11": 0.02, "H145": 0.22, "Cl162": -0.22, "mean of all atoms": 0.03}, "gap_eV": {"r²SCAN+rVV10": 1.36, "HSE06-D3(BJ)": 1.81}, "dipole_e_Å": -0.02, "other_bonds_since_the_reactants": "Ge11–H161 formed"}, {"state": "the surface after the step", "is": "a minimum", "stiff_vibrations_per_cm": [1539], "bonded_neighbours_Å": {"Ge11": "H161 1.82, Ge23 2.48, Ge27 2.48"}, "loewdin_charges_e": {"Ge11": 0.05, "mean of all atoms": 0.03}, "gap_eV": {"r²SCAN+rVV10": 1.37, "HSE06-D3(BJ)": 1.82}, "band_edges_from_the_vacuum_eV": {"r²SCAN+rVV10": {"highest_filled": -4.93, "lowest_empty": -3.56}, "HSE06-D3(BJ)": {"highest_filled": -5.11, "lowest_empty": -3.29}}, "dipole_e_Å": 0.21, "other_bonds_since_the_reactants": "Ge11–H161 formed"}, {"state": "the leaving gas", "is": "a molecule of HCl", "lengths_Å": {"H145–Cl162": 1.28}, "stiff_vibrations_per_cm": [2970], "bonded_neighbours_Å": {"H145": "Cl162 1.28", "Cl162": "H145 1.28"}, "loewdin_charges_e": {"H145": 0.28, "Cl162": -0.19, "mean of all atoms": 0.05}, "homo_lumo_gap_eV": {"r²SCAN+rVV10": 7.77, "HSE06-D3(BJ)": 8.29}}]}, "structures": {"about": "Positions in Å of the reacting groups and the atoms that hold them, with the vacuum along +z. The slab is periodic in its plane, so two bonded atoms may be printed a cell apart. The minima and saddles are r²SCAN+rVV10's.", "the path's start": "Ge11 7.41 7.76 15.57; Ge23 7.82 5.78 14.25; Ge27 7.81 9.74 14.25; H145 5.92 7.76 15.94; H161 10.93 7.76 16.86; Cl162 8.34 7.76 17.55", "the saddle": "Ge11 7.11 7.76 15.55; Ge23 7.82 5.83 14.26; Ge27 7.82 9.69 14.26; H145 6.95 7.75 17.23; H161 10.74 7.76 16.79; Cl162 8.38 7.74 17.92", "the path's end": "Ge11 7.93 7.75 15.91; Ge23 7.84 5.90 14.29; Ge27 7.84 9.61 14.29; H145 8.69 8.69 17.99; H161 9.74 7.73 15.96; Cl162 9.47 9.39 18.78"}, "run_times": ["relaxations with the learned potential PET-MAD and D3(BJ) (162 atoms): 31 s on 8 vCPUs (AMD EPYC).", "search for the step's paths with the learned potential PET-MAD and D3(BJ) (162 atoms): 3,087 s on 16 vCPUs (AMD EPYC).", "r²SCAN+rVV10 relaxation in our DFT code, with the learned potential PET-MAD choosing the steps, 2 runs (160 to 162 atoms): 121 to 167 s each on 16 vCPUs (AMD EPYC, Intel Xeon).", "r²SCAN+rVV10 single point in our DFT code, with a search for lower electronic states, 6 runs (160 to 162 atoms): 206 to 1,615 s each on 16 vCPUs (AMD EPYC, Intel Xeon).", "r²SCAN+rVV10 search for saddles and their ends in our DFT code, with the learned potential PET-MAD choosing the steps (162 atoms): 1,716 s on 16 vCPUs (AMD EPYC).", "r²SCAN+rVV10 relaxation of a molecule in our DFT code, with the learned potential PET-MAD choosing the steps (2 atoms): 18 s on 8 vCPUs (AMD EPYC).", "r²SCAN+rVV10 single point of a molecule in our DFT code, with a search for lower electronic states (2 atoms): 22 s on 8 vCPUs (AMD EPYC).", "rev-vdW-DF2 single point of a molecule in our DFT code, with a search for lower electronic states (2 atoms): 15 s on 8 vCPUs (AMD EPYC).", "RPBE single point of a molecule in our DFT code, with a search for lower electronic states (2 atoms): 11 s on 8 vCPUs (Intel Xeon).", "HSE06-D3(BJ) single point of a molecule in our DFT code, with a search for lower electronic states (2 atoms): 16 s on 8 vCPUs (AMD EPYC).", "ωB97M-V single point of a molecule in our DFT code, with a search for lower electronic states (2 atoms): 37 s on 8 vCPUs (AMD EPYC).", "rev-vdW-DF2 single point in our DFT code, with a search for lower electronic states (162 atoms): 188 s on 16 vCPUs (Intel Xeon).", "RPBE single point in our DFT code, with a search for lower electronic states (162 atoms): 147 s on 16 vCPUs (AMD EPYC).", "HSE06-D3(BJ) single point in our DFT code, with a search for lower electronic states (162 atoms): 33 s on one H200.", "ωB97M-V single point in our DFT code, with a search for lower electronic states (162 atoms): 102 s on one H200.", "rev-vdW-DF2 single points on 3 structures in our DFT code, with a search for lower electronic states (162 atoms): 400 s on 16 vCPUs (AMD EPYC).", "RPBE single points on 3 structures in our DFT code, with a search for lower electronic states (162 atoms): 388 s on 16 vCPUs (AMD EPYC).", "HSE06-D3(BJ) single points on 3 structures in our DFT code, with a search for lower electronic states (162 atoms): 99 s on one H200.", "ωB97M-V single points on 3 structures in our DFT code, with a search for lower electronic states (162 atoms): 334 s on one H200.", "r²SCAN+rVV10 force constants by finite differences in our DFT code, 4 runs (160 to 162 atoms): 463 to 2,683 s each on 16 vCPUs (AMD EPYC, Intel Xeon).", "r²SCAN+rVV10 force constants by finite differences in our DFT code (2 atoms): 43 s on 8 vCPUs (Intel Xeon).", "single points of a molecule or a capped cluster in HSE06-D3(BJ), ωB97M-V, r²SCAN+rVV10, in a triple-zeta basis, in our DFT code, 5 runs (2 to 16 atoms): 5 to 19 s each on 8 vCPUs (Intel Xeon).", "CCSD(T) of a molecule or a capped cluster in a triple-zeta basis, with MP2 in a quadruple-zeta one, in our DFT code, 4 runs (14 to 16 atoms): 36 to 78 s each on 16 vCPUs (AMD EPYC).", "CCSD(T) of a molecule or a capped cluster in a triple-zeta basis, with MP2 in a quadruple-zeta one, in our DFT code (2 atoms): 5 s on 8 vCPUs (Intel Xeon)."]}